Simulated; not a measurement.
{"formula": "SrFe3(PO4)3", "space_group": "Imma", "property": "surface energy and band edges", "of": {"face": "(0 1 0)", "termination": "half a plane of O, with half a plane of SrPO2 at 1.25 Å, half a plane of O at 2.50 Å and FeO2 at 2.80 Å beneath it as cut"}, "method": {"name": "r²SCAN+U (U = 2.5 eV on Fe) on a slab", "program": "dft", "known_error": "Magnets with a gap are untested, and on ten faces of other crystals ionisation energies were on average 0.8 eV too low in r²SCAN and 0.4 eV off in HSE06, and up to 1.7 and 1.1 too low. No slab in those tests had a U."}, "notes": ["The slab was started in the crystal's magnetic order, and no other was tried at the face.", "The band edges are the crystal's own, and leave out the face's states in the gap.", "The moments are sizes, for each element's outermost atoms, however deep those lie. Each is within a sphere whose radius is about 0.4 of its atom's shortest bond, so a change in that bond at the face changes the value by that alone.", "The cut isn't flat, but goes round some atoms.", "The cut breaks 8.7 Fe–O (2.12 to 2.14 Å) and 5.8 Sr–O (2.69 Å) bonds per nm², for the two new faces together.", "In the slab's middle, the orbitals that have a U started from the crystal's own filling. Near its faces they went on from a thinner slab's, which had started from that too. The free atoms were slightly shaken. The outer ions' other fillings weren't searched, and one may lie lower.", "The slab is bare and stoichiometric. A learned potential (PET-OMat) chose its cut and starting positions, from which r²SCAN+U relaxed it, with its middle held. A reconstruction may have been missed.", "The remaining notes are on the crystal's structure and ground state.", "In our tests on oxides, the gap in r²SCAN with a U missed measured ones by 0.5 eV on average, and was about as often too wide as too narrow.", "r²SCAN+U can choose the wrong magnetic order, or give one to a crystal that really has none."], "values": {"surface_energy_J_per_m2": 0.65, "ionisation_energy_eV": 6.16, "electron_affinity_eV": 5.26, "gap_at_face_eV": 0.78, "filled_surface_states_above_valence_top_eV": 0.12, "tensile_surface_stress_averaged_over_directions_N_per_m": 1.5, "outer_atoms_move_out_from_slab_middle_A": {"O": -0.23}, "moment_within_spheres_of_topmost_atoms_μB": {"Fe": 3.41}, "their_moment_within_spheres_in_the_crystal_μB": {"Fe": 3.49}}, "structure": {"cell": {"a": 10.484, "b": 13.47, "c": 6.542}, "sites": [["Sr", "4e", 0, 0.25, 0.4002], ["Fe", "4a", 0, 0, 0], ["Fe", "8g", 0.25, 0.6321, 0.25], ["P", "4e", 0, 0.25, 0.9052], ["P", "8g", 0.25, 0.0733, 0.25], ["O", "8h", 0, 0.1574, 0.0417], ["O", "8i", 0.1164, 0.25, 0.76], ["O", "16j", 0.1386, 0.0012, 0.796], ["O", "16j", 0.2103, 0.1363, 0.4329]], "relaxed_in": "r²SCAN+U (U = 2.5 eV on Fe)", "starting_structure": "a measured one from the Crystallography Open Database", "slab": {"atoms": 152, "thickness_A": 26.9, "surface_cell": {"a": 6.54, "b": 10.48, "gamma": 90.0}}}, "ground_state": {"method": "r²SCAN+U", "program": "dft", "energy_above_hull_meV_per_atom": 0, "magnetic_order": "antiferromagnetic"}, "notes_on_the_results": {"notes": ["A calculation of the band edges in HSE06 failed."]}, "run_times": {"this_property": ["The learned potential PET-OMat, first guess at the structure, which DFT may not use (76 atoms): 13 s on 4 vCPUs (Intel Xeon).", "The learned potential PET-OMat, screening and relaxations of candidate slabs, 6 runs: from 10 s (at most 96 atoms) to 13 min (at most 200 atoms, 5 faces) on 16 vCPUs, summing to 28 min.", "r²SCAN+U relaxation in a fixed cell, 8 runs (spin-polarised): from 6.1 min (76 atoms, 45 k-points, 6 steps) to 64 min (152 atoms, 8 k-points, cell with vacuum, 17 steps) on 16 vCPUs (AMD EPYC), summing to 3.3 h.", "r²SCAN+U relaxation in a fixed cell, 3 runs (spin-polarised, cell with vacuum): from 12 min (152 atoms, 18 k-points, 2 steps) to 22 min (228 atoms, 6 k-points, 8 steps) on 32 vCPUs (AMD EPYC), summing to 53 min.", "r²SCAN+U single point, 13 runs (spin-polarised): from 42 s (76 atoms, 36 k-points) to 14 min (228 atoms, 10 k-points, cell with vacuum) on 16 vCPUs (AMD EPYC), summing to 62 min.", "r²SCAN+U single point, 3 runs (spin-polarised, cell with vacuum): from 17 min (152 atoms, 36 k-points) to 2.9 h (228 atoms, 36 k-points) on 32 vCPUs, summing to 3.8 h.", "r²SCAN+U single point with band energies, 5 runs (spin-polarised): from 20 s (76 atoms, 8 k-points, bands at 1 k-point) to 37 min (228 atoms, 10 k-points, bands at 17 k-points, cell with vacuum) on 16 vCPUs (AMD EPYC), summing to 76 min.", "HSE06 single point with band energies (76 atoms, 4 k-points, bands at 4 k-points, spin-polarised): 1.8 min on 32 vCPUs (AMD EPYC).", "HSE06 single point, with its SCF unconverged, 4 runs (spin-polarised, cell with vacuum): from 22 min (76 atoms, 6 k-points) to 2.1 h (152 atoms, 3 k-points) on 32 vCPUs, summing to 4.5 h.", "HSE06 single point, out of memory (152 atoms, 4 k-points, spin-polarised, cell with vacuum): 3.0 min on 32 vCPUs (Intel Xeon).", "Together these used 395 vCPU-hours.", "These runs were for 4 cuts of its faces together."]}}